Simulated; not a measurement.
{"formula": "CdV2O6", "space_group": "C2/m", "property": "band gap", "method": {"name": "HSE06, without phonons or spin–orbit coupling, but for the values that name the coupling", "program": "dft", "known_error": "In our tests on 25 oxides of early transition metals to which it gave 2 to 4 eV, HSE06 missed the measured gap, mostly an edge of absorption, by 0.4 eV on average, and was usually too wide."}, "notes": ["HSE06's band edges were sought on its k-mesh, at points where the ground state's bands lie at or near their edges, and where its own levels pointed to a narrower gap. So a place that symmetry doesn't fix is usually taken from those bands, and is only rough.", "Coordinates of k are in the reciprocal axes of the conventional cell."], "structure": {"cell": {"a": 9.403, "b": 3.538, "c": 6.979, "beta": 112.48}, "sites": [["Cd", "2a", 0, 0, 0], ["V", "4i", 0.1863, 0, 0.6398], ["O", "4i", 0.0298, 0, 0.6976], ["O", "4i", 0.3051, 0, 0.4361], ["O", "4i", 0.3338, 0, 0.8706]], "relaxed_in": "r²SCAN", "starting_structure": "a measured one from the Crystallography Open Database"}, "values": {"band_gap_eV": 3.69, "gap_type": "indirect", "valence_top_at": "zone-boundary point k = (0.5, 0.5, −0.5)", "conduction_bottom_at": "near k = (0.51, 0.36, −0.54)", "least_direct_gap_eV": 3.74, "least_direct_gap_at": "near k = (0.52, 0.38, −0.52)", "band_gap_with_spin_orbit_eV": 3.68}, "ground_state": {"method": "r²SCAN", "program": "dft", "energy_above_hull_meV_per_atom": 0, "band_gap_eV": 2.57, "magnetic_order": "none"}, "notes_on_the_results": {"notes": ["At their nearest, the two edges' k-points lie 0.26 Å⁻¹ apart.", "The gap with spin–orbit coupling is HSE06's, less the 0.01 eV that the coupling takes from the gap in r²SCAN on this structure."]}, "run_times": {"this_property": ["HSE06 single point with band energies (9 atoms, 100 k-points, bands at 6 k-points): 12 s on 16 vCPUs (AMD EPYC).", "r²SCAN+SOC single point with band energies (9 atoms, 100 k-points, with a search for the band edges over many further k-points): 7 s on 16 vCPUs (AMD EPYC).", "Together these used 5.1 vCPU-minutes.", "Of these, the runs added for a study of the band edges with spin–orbit coupling (methods run: r²SCAN+SOC) used 1.9 vCPU-minutes.", "A calculation may also rest on runs that weren't added for it."]}}